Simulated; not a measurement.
{"stack_from_the_bottom_up": "Mo(110) | about 28 O atoms per nm² | Mo(110)", "subject": "The electrical resistance and the adhesion of a join that holds foreign atoms, such as an etch, a precursor or the air leaves, as at the floor of a via in a chip's wiring.", "series": ["Conductors on both sides of about 28 O atoms per nm² (what changes is the conductor)", "Mo(110) | about 28 O atoms per nm² | another conductor (what changes is that conductor, and with it the match of the lattices)", "O between two crystals of Mo(110) (what changes is its amount)"], "method": {"structure": "Plane-wave PAW r²SCAN in our DFT code, at 0 K, with a smooth cutoff centred on 540 eV and no spin–orbit coupling. The slab has 98 atoms and 56 Å², with vacuum beyond it and a dipole correction. Its crystals share one plane lattice, at which each bulk was relaxed along the normal. Each lead's outer planes keep that bulk's spacing, and the upper ones move as one block. The rest was relaxed with 14 k-points in the plane and 0.2 eV of Gaussian smearing, with spin. The candidate forms were ranked without spin, and only the lowest few were tried with it.", "search": "The learned potentials PET-MAD-XS and PET-MAD proposed forms, in 1,755 relaxations and short anneals. Those varied each crystal's translation and twin, the foreign atoms' places, and the number of each lead's atoms at its face (by whole formula units), which come from or go to its bulk. The first, independent searches ended 0.00, 0.10, 0.10 and 0.10 J/m² over PET-MAD's lowest, and others went on from their forms, so a lower one may well exist. r²SCAN relaxed 13 forms, and the lowest that kept both leads' crystals whole is given, whose start PET-MAD had put 0.10 J/m² over its own. The faces, their orientation and the repeat were chosen, and the foreign atoms were kept at the join and from forming a gas's molecules, so their loss wasn't tried.", "resistance": "Landauer transmission at zero bias between two semi-infinite perfect crystals, from plane-wave PAW DFT in our DFT code, in r²SCAN, PBEsol and LDA, all on one structure. The junction's potential comes from a slab of 178 atoms, with about 15 Å or more of each crystal, k-points that span 38 Å or more, a Gaussian smearing of 0.1 eV and no search for lower electronic states. Each crystal's potential comes from a bulk run of its own. The plane waves fade out smoothly around 540 eV in r²SCAN, 510 eV in PBEsol and 540 eV in LDA. The conductance per area, G, is averaged over the electrons' energies at 300 K, with the atoms at rest, and is summed over 100 inequivalent k-points in r²SCAN, on a fixed mesh of 14×14. With G₁ and G₂ the perfect crystals' ballistic conductances, the specific resistance is 1/G − (1/G₁ + 1/G₂)/2, a formula that takes the arriving electrons' directions to be randomised. G is both spins' sum, as if they mixed freely in the crystals. 1 fΩ m² is 10⁻¹⁵ Ω m².", "adhesion": "The work of separation is the least that was found for a cut at the join, with the foreign atoms free to take any place on either face, so a fast crack may need more. The leads' atoms only relax after each such move, though that can rebuild a face. None comes from or goes to the bulk on parting, so the faces keep any vacancies of the join. The potentials relaxed 943 partings, and r²SCAN their best 6. Those came from two independent searches, whose works agreed within 0.01 J/m². They tried other places for the foreign atoms only in cuts that ran among them or within about a plane of the nearest, though then from any depth, and only relaxed the other cuts. Each half keeps the stack's plane lattice, and was shaken and relaxed by r²SCAN, with no other search for reconstructions. The energies are single points with 32 k-points and 0.15 eV of smearing, extrapolated to none, each with a search for lower electronic states, which tries other magnetic orders in r²SCAN only. PBEsol and RPBE use r²SCAN's structures, scaled evenly to their own mean volume of the two leads."}, "checks_and_errors": {"resistance": "This method missed its lab check. On sharp joins of 27 pairs of elemental metals, the main method differed from the resistances measured in cold, mostly sputtered multilayers by a factor of 1.8 on average, with 16 too high, and several off by over threefold. A magnet counted by a quarter of the sum of its two spins' resistances. Without the 4 pairs that mix most in those samples the mean factor was 1.6. Where two pairs' measurements differ by over 75%, it ordered them rightly 83% of the time. Through a layer of h-BN it was many orders of magnitude under the one measurement, whose transferred sheet may not have been in clean contact. We found no usable measurement for a conducting liner, a residue or a compound's join. As a second code, SIESTA with TBtrans repeated 88 of our smaller junctions in PBEsol, on the same structures and by the same formula. Of those, 53 had a liner or residue, and 81 were drawn at random. It gave no result on 2 more. It hadn't finished 2 more. Our DFT code's whole resistance differed from SIESTA's by a median 1.9%, and by at most 17%.", "adhesion": "Works of adhesion missed our lab check, on 12 similar pairs, nearly all with Cu. Clean cells at 0 K differed from the measurements, most of which were made hot, by 99% of their size on average (10 too high).", "our_tests_of_these_stacks": "In 12 stacks, longer leads with refined k-points moved the resistance by under 4%, but by 9% through graphene. In eight, denser k-points moved the work by under 1%. The structure is far less sure. Nearly tied forms have differed twofold in resistance. In ten such joins a repeat of 1.6 to 2 times the area, with nearly the same amount, changed the resistance by a median 11% and by up to 33%. It changed the work by a median 11% and by up to 43%, except that the weakest join's doubled. Those changes include any misses of the searches. In 12 drawn at random, a search of twice the effort from another seed ended over 0.01 J/m² lower twice and higher twice, by up to 0.09 J/m² (about 4% of a typical work). ", "limits": "A join with foreign atoms is in the lowest form that was found with the conductors' faces free to rearrange, and not as a process would leave it. Leads of one conductor are aligned or twinned, so their clean join has no ordinary grain boundary and little or no resistance, whereas two conductors' has its own. The repeat is too small for wide islands. Semilocal functionals can make an oxide or a halide conduct too well."}, "layers_in_r²SCAN": {"lower Mo": {"crystal": "bcc", "surface_cells": 8, "principal_strains_in_the_plane_percent": [0.0, 0.0], "strain_along_the_normal_percent": 0.0}, "O": {"atoms": {"O": 16}, "atoms_per_nm2": 28.5, "range_of_their_heights_A": 3.05}, "upper Mo": {"crystal": "bcc", "surface_cells": 8, "principal_strains_in_the_plane_percent": [0.0, 0.0], "strain_along_the_normal_percent": 0.0, "least_angle_between_its_closest_rows_and_those_of_the_crystal_below_deg": 0}, "the_conductor's_atoms_at_the_join_beyond_two_perfect_faces": 2}, "resistance": {"by_method": {"r²SCAN": {"specific_resistance_fOhm_m2": 13.6, "conductance_per_fOhm_m2": 0.06903, "perfect_crystal's_ballistic_conductance_per_fOhm_m2": 1.16, "percent_of_channels_reflected": 94.0, "specific_resistance_by_spin_fOhm_m2": {"up": 26.9, "down": 26.9}, "change_in_the_resistance_on_every_other_k_point_percent": -3.7}, "PBEsol": {"specific_resistance_fOhm_m2": 5.77, "conductance_per_fOhm_m2": 0.1514, "perfect_crystal's_ballistic_conductance_per_fOhm_m2": 1.19, "percent_of_channels_reflected": 87.3, "specific_resistance_by_spin_fOhm_m2": {"up": 11.5, "down": 11.5}, "change_in_the_resistance_on_every_other_k_point_percent": 3.0}, "LDA": {"specific_resistance_fOhm_m2": 5.7, "conductance_per_fOhm_m2": 0.1531, "perfect_crystal's_ballistic_conductance_per_fOhm_m2": 1.21, "percent_of_channels_reflected": 87.3, "specific_resistance_by_spin_fOhm_m2": {"up": 11.5, "down": 11.5}, "change_in_the_resistance_on_every_other_k_point_percent": 1.6}}, "range_across_methods_as_percent_of_their_mean": 94.7, "what_it_adds_to_a_via_of_10_by_10_nm_in_r²SCAN_ohm": 136, "spin": "r²SCAN's resistance is with spin, and with moments of up to 1.5 μB at or near the join. Without spin the same structure has 6.31 fΩ m² (54% less). PBEsol and LDA lost those moments, which may be an artefact of r²SCAN, so the value without spin is the one to compare across methods.", "r²SCAN_without_spin": {"specific_resistance_fOhm_m2": 6.31, "conductance_per_fOhm_m2": 0.1395, "perfect_crystal's_ballistic_conductance_per_fOhm_m2": 1.16, "percent_of_channels_reflected": 88.0, "change_in_the_resistance_on_every_other_k_point_percent": 2.6}}, "adhesion": {"the weakest cut": {"work_of_separation_J_m2": {"r²SCAN": 1.15, "PBEsol": 0.93, "RPBE": 0.32}, "O_atoms_on_each_half": {"lower": 8, "upper": 8}, "outer_layers_of_each_relaxed_half_ending_at_its_face": {"lower": "8 Mo / 8 Mo / 8 O", "upper": "8 Mo / 6 O / 2 Mo / 2 O"}, "work_functions_of_the_parted_faces_in_r²SCAN_eV": {"lower half": 6.71, "upper half": 5.22}}}, "other_low_forms": [{"r²SCAN_energy_over_the_given_form_J_m2": 0.002, "r²SCAN_specific_resistance_fOhm_m2": 17.5}, {"r²SCAN_energy_over_the_given_form_J_m2": 0.08, "r²SCAN_specific_resistance_fOhm_m2": 10.5}], "with_copper_for_comparison": {"Cu(111) | about 28 O atoms per nm² | Cu(111)": {"specific_resistance_fOhm_m2": {"r²SCAN": 71.8, "PBEsol": 53.6, "LAK": 84.1}, "work_of_separation_J_m2": {"r²SCAN": 1.22, "PBEsol": 1.03, "RPBE": 0.43}, "notes": ["On parting, 21 Cu of the leads moved by over 1 Å (up to 3.6), and the work includes whatever that rebuilding gains."]}}, "bonds_and_charges_in_r²SCAN": {"O": {"its_atoms": {"O": {"atoms": 16, "mean_bader_charge_e": -1.11, "mean_hirshfeld_moment_muB": 0.0}}, "their_neighbours": {"O-O": {"shortest_A": 2.59}, "O-Mo": {"shortest_A": 1.98, "within_2.53_A": {"for_each_atom": 3.8, "mean_A": 2.1}}}, "the_leads'_atoms_within_its_range_of_heights": {"Mo": {"atoms": 2, "mean_bader_charge_e": 1.9, "mean_hirshfeld_moment_muB": 0.0}}, "the_leads'_atoms_that_it_touches_beyond_that_range": {"Mo": {"atoms": 16, "mean_bader_charge_e": 0.83, "mean_hirshfeld_moment_muB": 0.0}}}, "the leads' deeper relaxed planes": {"lower Mo": {"Mo": {"atoms": 16, "mean_bader_charge_e": 0.03, "mean_hirshfeld_moment_muB": 0.0}}, "upper Mo": {"Mo": {"atoms": 16, "mean_bader_charge_e": 0.03, "mean_hirshfeld_moment_muB": 0.0}}}, "net_bader_charge_e_per_nm2": {"O": -31.5}}, "notes": ["From the bottom up, the repeat's layers of atoms around the O are 8 Mo / 8 Mo / 8 O / 2 Mo / 8 O / 8 Mo / 8 Mo, with 2.2, 1.3, 1.4, 1.4, 1.3 and 2.2 Å between their mean heights. The plane there that the fewest bonds between the leads' atoms cross has 12% as many as in the lower crystal, counting a bond as fading from 2.81 to 3.14 Å.", "On parting, 2 Mo of the leads moved by over 1 Å (up to 1.8), and the work includes whatever that rebuilding gains.", "In PBEsol and LDA: some or all of the moments that the run started with faded.", "The largest moment between the leads is 1.5 μB in r²SCAN, 0.0 μB in PBEsol and 0.0 μB in LDA.", "r²SCAN found moments of up to 1.5 μB in the stack, counting the slab's far faces.", "RPBE found moments of up to 1.0 μB in the stack, counting the slab's far faces."], "structure": {"about": "The relaxed slab. Its first 16 atoms and its next 16 are perfect crystal, which the lower and the upper lead continue.", "cell_A": [[7.7178, 0.0, 0.0], [2.5726, 7.2764, 0.0], [0.0, 0.0, 37.0]], "atoms_A": [["Mo", 5.145, 3.638, 8.728], ["Mo", 5.145, 6.367, 8.728], ["Mo", 2.573, 1.819, 8.728], ["Mo", 2.573, 4.548, 8.728], ["Mo", 0.0, 0.0, 8.728], ["Mo", 7.718, 2.729, 8.728], ["Mo", 7.718, 5.457, 8.728], ["Mo", 5.145, 0.91, 8.728], ["Mo", 6.432, 4.548, 6.5], ["Mo", 3.859, 0.0, 6.5], ["Mo", 3.859, 2.729, 6.5], ["Mo", 3.859, 5.457, 6.5], ["Mo", 1.286, 0.91, 6.5], ["Mo", 1.286, 3.638, 6.5], ["Mo", 9.004, 6.367, 6.5], ["Mo", 6.432, 1.819, 6.5], ["Mo", 5.348, 6.204, 27.576], ["Mo", 5.348, 3.476, 27.576], ["Mo", 5.348, 0.747, 27.576], ["Mo", 7.92, 5.295, 27.576], ["Mo", 7.92, 2.566, 27.576], ["Mo", 2.775, 7.114, 27.576], ["Mo", 2.775, 4.385, 27.576], ["Mo", 2.775, 1.656, 27.576], ["Mo", 6.634, 7.114, 29.804], ["Mo", 6.634, 4.385, 29.804], ["Mo", 6.634, 1.656, 29.804], ["Mo", 9.207, 6.204, 29.804], ["Mo", 1.489, 3.476, 29.804], ["Mo", 1.489, 0.747, 29.804], ["Mo", 4.061, 5.295, 29.804], ["Mo", 4.061, 2.566, 29.804], ["Mo", 1.378, 0.759, 15.339], ["Mo", 1.36, 3.546, 15.481], ["Mo", 9.123, 6.277, 15.471], ["Mo", 6.521, 1.705, 15.504], ["Mo", 6.493, 4.421, 15.444], ["Mo", 6.554, 7.168, 15.308], ["Mo", 3.935, 2.606, 15.482], ["Mo", 3.912, 5.311, 15.431], ["Mo", 2.594, 1.806, 13.178], ["Mo", 2.59, 4.516, 13.204], ["Mo", 2.584, 7.248, 13.186], ["Mo", 7.736, 2.692, 13.217], ["Mo", 7.75, 5.416, 13.192], ["Mo", 5.171, 0.886, 13.194], ["Mo", 5.168, 3.605, 13.211], ["Mo", 5.165, 6.324, 13.16], ["Mo", 3.863, 2.727, 10.949], ["Mo", 3.861, 5.456, 10.95], ["Mo", 1.282, 0.912, 10.944], ["Mo", 1.29, 3.639, 10.946], ["Mo", 9.002, 6.365, 10.953], ["Mo", 6.433, 1.82, 10.95], ["Mo", 6.438, 4.543, 10.951], ["Mo", 3.858, -0.001, 10.948], ["Mo", 1.428, 3.601, 20.86], ["Mo", 1.367, 0.855, 20.996], ["Mo", 3.986, 5.416, 20.822], ["Mo", 4.009, 2.712, 20.873], ["Mo", 6.543, 7.263, 20.965], ["Mo", 6.561, 4.477, 20.823], ["Mo", 6.515, 1.746, 20.832], ["Mo", 9.118, 6.317, 20.8], ["Mo", 2.752, 4.417, 23.093], ["Mo", 2.756, 1.698, 23.143], ["Mo", 5.327, 6.217, 23.126], ["Mo", 5.331, 3.507, 23.099], ["Mo", 5.337, 0.775, 23.118], ["Mo", 7.902, 5.33, 23.087], ["Mo", 7.889, 2.607, 23.112], ["Mo", 2.75, 7.137, 23.11], ["Mo", 4.058, 5.296, 25.355], ["Mo", 4.06, 2.567, 25.354], ["Mo", 6.639, 7.111, 25.36], ["Mo", 6.631, 4.384, 25.359], ["Mo", 6.636, 1.658, 25.351], ["Mo", 9.205, 6.203, 25.354], ["Mo", 1.482, 3.48, 25.353], ["Mo", 1.489, 0.747, 25.356], ["O", 5.702, 5.85, 19.581], ["O", 4.758, 1.243, 16.758], ["O", 4.849, 6.771, 16.808], ["O", 2.218, 2.173, 16.722], ["O", 5.499, 0.26, 19.519], ["O", 7.567, 0.486, 16.785], ["O", 7.438, 3.14, 16.638], ["O", 3.071, 3.994, 19.678], ["O", 7.374, 5.927, 16.718], ["O", 8.2, 4.883, 19.666], ["Mo", 6.465, 7.173, 18.139], ["O", 4.85, 4.029, 16.626], ["O", 3.072, 1.252, 19.496], ["O", 5.638, 3.075, 19.658], ["O", 8.264, 2.095, 19.586], ["O", 3.162, 6.78, 19.546], ["O", 2.282, 4.948, 16.646], ["Mo", 1.456, 0.849, 18.165]]}, "run_times": ["r²SCAN relaxation of a bulk crystal, in our DFT code (1 atoms): 4 s on 8 vCPUs (AMD EPYC).", "r²SCAN relaxation of the bulk crystals on their common plane lattice, in our DFT code (1 atoms): 11 s on 8 vCPUs (AMD EPYC).", "search for the stack's forms with the learned potentials PET-MAD-XS and PET-MAD, 7 runs (98 to 99 atoms): 857 to 2,445 s each on 16 vCPUs (AMD EPYC, Intel Xeon).", "r²SCAN relaxation of the stack, in our DFT code, 14 runs (96 to 100 atoms): 27 to 48 s each on one H200.", "r²SCAN single point of a strained bulk crystal, in our DFT code (1 atoms): 11 s on 8 vCPUs (AMD EPYC).", "r²SCAN single point, in our DFT code, 8 runs (48 to 98 atoms): 31 to 99 s each on one H200.", "r²SCAN relaxation of the stack, in our DFT code, 2 runs (98 atoms): 60 to 63 s each on one H100.", "search for the weakest cut with the learned potentials PET-MAD-XS and PET-MAD, 2 runs (98 atoms): 373 to 508 s each on 16 vCPUs (AMD EPYC).", "r²SCAN relaxation of one of the parted halves, in our DFT code, 12 runs (45 to 53 atoms): 9 to 19 s each on one H200.", "PBEsol relaxation of a bulk crystal, in our DFT code (1 atoms): 7 s on 8 vCPUs (AMD EPYC).", "PBEsol single point, in our DFT code, 2 runs (48 to 50 atoms): 17 to 22 s each on one H200.", "RPBE relaxation of a bulk crystal, in our DFT code (1 atoms): 6 s on 8 vCPUs (AMD EPYC).", "RPBE single point, in our DFT code, 3 runs (48 to 98 atoms): 17 to 23 s each on one H200.", "PBEsol single point, in our DFT code (98 atoms): 28 s on one H100.", "r²SCAN transmission in our DFT code, 3 runs (178 atoms): 187 to 708 s each on one H200.", "PBEsol transmission in our DFT code (178 atoms): 173 s on one H200.", "LDA transmission in our DFT code (178 atoms): 171 s on one H200.", "r²SCAN transmission in our DFT code, 2 runs (178 atoms): 103 to 193 s each on one H100."]}